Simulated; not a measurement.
{"material": "amorphous Hf₉₀Ge₅Te₅ oxide", "nominal_atomic_percent": {"Ge": 1.67, "Hf": 30.0, "O": 66.67, "Te": 1.67}, "how_its_cells_were_made": "The learned potential PET-MAD-S 1.6 cooled 6 melts of about 100 atoms (starting temperature 4100 to 4500 K) at 90 to 99 K/ps, with its pressure corrected to DFT's, to 45% of their starting temperature, and then to 300 K in a few ps. VASP, in r²SCAN+rVV10 without spin, then relaxed each glass's atoms and volume at 0 K. Springs kept the hot anions from pairing. So fast a quench leaves more disorder than a real glass has, and the composition may really crystallise or unmix.", "cell": "Number 2 of 6. One cell's values scatter about the glass's.", "atoms_in_the_cell": {"Ge": 1, "Hf": 30, "O": 66, "Te": 2}, "structure": {"method": "A learned potential's quench, last relaxed in r²SCAN+rVV10 by our DFT code.", "cubic_cell_side_angstrom": 10.641, "positions_angstrom": {"Ge": [[5.68, 1.45, 0.26]], "Hf": [[9.7, 0.99, 3.47], [8.58, 9.19, 5.52], [3.82, 9.75, 0.27], [8.66, 5.19, 3.45], [2.85, 3.84, 3.76], [6.32, 8.08, 8.02], [1.03, 5.69, 1.77], [3.08, 6.84, 9.06], [1.04, 5.41, 5.75], [3.32, 3.88, 0.32], [0.75, 8.45, 0.13], [8.66, 5.66, 6.7], [8.92, 2.95, 0.97], [5.66, 4.59, 5.69], [5.36, 10.03, 4.69], [1.97, 1.15, 1.98], [4.01, 7.12, 5.57], [8.71, 10.48, 8.95], [9.02, 2.96, 8.61], [3.59, 9.84, 7.52], [6.45, 2.48, 3.34], [1.57, 1.25, 5.44], [6.0, 4.3, 9.1], [6.3, 1.41, 7.05], [0.77, 8.54, 6.87], [2.99, 3.57, 7.5], [0.27, 5.43, 9.13], [1.59, 1.02, 9.11], [5.31, 5.61, 2.3], [1.86, 8.88, 3.76]], "O": [[7.43, 4.22, 7.57], [6.74, 8.58, 4.1], [9.93, 4.62, 1.99], [8.73, 9.96, 3.45], [2.86, 7.81, 7.28], [5.87, 2.18, 9.3], [8.62, 7.13, 2.93], [6.04, 7.37, 1.69], [9.6, 9.55, 7.3], [10.43, 1.36, 8.54], [4.6, 0.52, 6.25], [3.99, 4.93, 9.06], [1.13, 7.74, 2.21], [7.42, 5.32, 5.11], [10.28, 1.4, 5.29], [6.71, 10.13, 8.17], [2.04, 3.25, 1.84], [8.17, 1.48, 7.61], [8.6, 1.51, 10.21], [5.38, 6.2, 6.98], [7.79, 4.07, 10.16], [5.61, 0.73, 3.31], [9.01, 6.19, 8.81], [2.12, 9.92, 5.78], [10.14, 4.26, 7.53], [3.86, 8.65, 4.2], [4.54, 8.4, 9.03], [8.53, 2.64, 3.2], [1.72, 3.37, 5.68], [3.47, 4.96, 5.64], [3.29, 5.32, 2.08], [3.74, 0.25, 9.22], [9.82, 5.04, 5.09], [6.44, 6.34, 9.34], [5.16, 6.19, 4.22], [4.97, 3.3, 7.27], [5.73, 10.35, 0.47], [7.84, 7.61, 6.59], [4.01, 1.88, 0.85], [5.11, 8.71, 6.43], [6.54, 2.65, 5.37], [1.61, 9.83, 8.26], [10.52, 6.71, 6.84], [7.14, 0.0, 5.63], [1.77, 0.0, 0.25], [7.04, 4.57, 2.49], [10.52, 1.65, 1.73], [0.96, 0.09, 3.46], [2.73, 1.83, 3.87], [2.4, 2.91, 9.38], [7.79, 8.42, 9.58], [1.91, 7.21, 5.11], [5.23, 4.43, 0.52], [9.95, 9.62, 10.31], [1.88, 5.29, 7.77], [1.05, 7.45, 9.01], [10.28, 3.75, 10.14], [6.87, 2.16, 1.34], [2.43, 1.55, 7.26], [10.36, 6.67, 0.34], [2.84, 7.99, 0.12], [3.08, 10.01, 2.2], [4.89, 3.75, 3.65], [1.32, 5.15, 3.71], [1.91, 5.4, 10.53], [10.51, 8.79, 5.0]], "Te": [[7.49, 8.56, 2.37], [8.06, 6.67, 10.35]]}}, "density": {"method": "The volume that VASP's r²SCAN+rVV10 gave after the learned potential's quench.", "known_error": "It was 4% from the measured density (root mean square) in 45 oxide glasses and dense films.", "g_per_cm3": 9.29}, "thermal_conductivity": {"method": "Calculated by the harmonic theory of Allen and Feldman, in r²SCAN+rVV10 without spin, by our plane-wave PAW DFT code. That relaxed the cell's atoms again at its volume, to 0.003 eV/Å, and found its force constants by perturbation theory, at 500 eV and Γ. They were interpolated to 4×4×4 wavevectors, with the long-ranged forces of the Born charges. A mode's diffusivity sums its couplings to the others by the heat flux, and we gave that sum's delta function a Gaussian's standard deviation of 1.2 meV, which is four spacings of the lower half of the modes. The modes have Bose–Einstein statistics, and the structure is frozen at every temperature. Anharmonicity, the long free paths of sound waves, any electrons' heat and a film's interfaces are left out.", "known_error": "It usually reads low, and it failed its check on films. For about 55 bulk oxide glasses at room temperature, it gave a median 0.8 of the measured value, and 0.65 to 1.1 for eight in ten. About a quarter of those were measured as diffusivities, which we multiplied by our own heat capacities. For 19 oxide and nitride films the median was 0.8 too, but that range was 0.5 to 1.6, and it predicted the changes between one laboratory's films no better than assuming none. In–Zn and In–Ga–Zn oxides read 0.45 to 0.75, and no oxide of Hf or Zr could be checked. Other temperatures are nearly unchecked, and the cold values can be much lower still, as Si₃N₄'s was at 100 K.", "at_300_k_w_per_m_k": 0.815, "along_x_y_and_z_at_300_k_w_per_m_k": [0.882, 0.8, 0.761], "by_temperature_w_per_m_k": {"100 K": 0.395, "150 K": 0.547, "200 K": 0.665, "250 K": 0.752, "300 K": 0.815, "400 K": 0.894, "500 K": 0.938, "600 K": 0.965}}, "dielectric_response": {"method": "Perturbation theory in r²SCAN+rVV10 by our DFT code, on a shifted 2×2×2 mesh, with the ions' part from the harmonic modes at Γ. One soft mode can dominate that part in a cell.", "known_error": "These weren't themselves checked against measurements. In 356 oxide cells both constants were a median 2% above those of a method in VASP, whose static constant erred by about 25% against measured oxides. That one was 1.6 to 1.8 times too high for five of nine films with much La or Zr, and only 0.4 to 0.6 of the four highest measured constants, those of Nb₂O₅, SrTa₂O₆, LaLuO₃ and a bismuth borate.", "electronic_dielectric_constant": 4.47, "static_dielectric_constant": 18.5, "mean_born_charges_e": {"Ge": 3.76, "Hf": 4.99, "O": -2.46, "Te": 4.35}}, "run_times": ["r²SCAN+rVV10 relaxation, perturbation theory with a field and Allen–Feldman sums in our DFT code (99 atoms): 850 s on 16 vCPUs (AMD EPYC)."]}